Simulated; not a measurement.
{"formula": "CeTeO5", "space_group": "C2/c", "property": "Bader charges", "method": {"name": "r²SCAN, with Bader's analysis of the density", "program": "our DFT code", "known_error": "In our tests on over 100 crystals, our DFT code's and VASP's mean charges of an element differed by 0.01 e in the median, and by about 0.3 e at most, in perchlorates, where our DFT code's match a calculation with all the electrons."}, "notes": ["Sites are numbered by element in the order of the structure's list, and are given only where an element's atoms differ by 0.05 e or more.", "A Bader charge is not an oxidation state: in a salt it's usually smaller, and in an alloy it also counts how the atoms share the space.", "Our own script averages the atoms' charges, and gives any maximum of the density on a bond between two like atoms of a non-metal or metalloid to those atoms.", "The values leave out spin–orbit coupling.", "The remaining notes are on the crystal's structure and ground state.", "The gap in r²SCAN is typically 20 to 30% too narrow, by our tests.", "With spin–orbit coupling a gap in r²SCAN is usually too narrow, so it needn't be nearer the real one than the gap without."], "structure": {"cell": {"a": 8.861, "b": 6.521, "c": 7.614, "beta": 115.48}, "sites": [["Ce", "4e", 0, 0.4638, 0.25], ["Te", "4a", 0, 0, 0], ["O", "4e", 0, 0.0787, 0.25], ["O", "8f", 0.01, 0.29, 0.9712], ["O", "8f", 0.2351, 0.0171, 0.6205]], "relaxed_in": "r²SCAN", "starting_structure": "a calculated one from the Alexandria database"}, "values": {"mean_charges_e": {"Ce": 2.5, "Te": 3.51, "O": -1.2}, "charges_of_unlike_sites_e": {"O1": -1.26, "O2": -1.21, "O3": -1.16}, "mean_basin_volumes_Å3": {"Ce": 15.5, "Te": 8.5, "O": 15.0}}, "ground_state": {"method": "r²SCAN", "program": "our DFT code", "energy_above_hull_meV_per_atom": 0, "magnetic_order": "none"}, "run_times": {"this_property": ["Our DFT code, r²SCAN single point with Bader charges (14 atoms, 216 k-points): 16 s on 16 vCPUs (Intel Xeon)."]}}